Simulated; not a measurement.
{"material": "amorphous GeO₂", "defect": "interstitial Ti", "method": "These results are calculated by density functional theory, in the hybrid HSE06 unless a key names another functional. The film is modelled by 6 periodic cells, with no surface, which were chosen from 11 for a low energy and a wide gap. First the learned potential PET-MAD-S 1.6 quenched them from the melt at about 60 K/ps, with springs to keep hot anions from pairing. r²SCAN then aged each by keeping whichever of over 100 local disturbances lowered it, and r²SCAN+rVV10 relaxed it to zero stress. Plain r²SCAN then relaxed its atoms once more. Each site is a random hollow of a cell. The film only relaxes about the defect, and isn't melted or annealed with it, so an impurity that was there during growth may be bonded otherwise. The search can move the defect by a bond or more, and to another place at each charge. Our plane-wave PAW DFT code relaxed each charge at fixed volume and spin, first in r²SCAN (500 eV) from distorted starts and from the neighbouring charges' structures, and then in HSE06 (450 eV) from the best of those, at the k-point (¼, ¼, ¼), with Γ too for the band edges. Spin–orbit coupling and zero-point motion are left out. Charged cells have Kumagai and Oba's correction, and vertical levels that of Gake et al., both in our own code, with the film's dielectric constants from perturbation theory in r²SCAN, at Γ in one to three of its cells. A carrier that is trapped away from the defect gets a point charge of its own, even in a neutral cell. Where such a neutral has one pair and no spin, the defect's point charge is shifted by the dipole of the ions' moves. With a distant carrier the correction is rough, and can be off by more than the error stated below.", "known_error": "In our tests, mostly on vacancies, H and main-group guests in oxides and nitrides, a site's thermodynamic level in HSE06 moved by 0.05 eV in VASP at the same structures (root mean square), by 0.2 in a cell four times as large, and by 0.2 with 60% more starts, which moved a mean of six sites by 0.1. Most hardly moved, and a few by 1 eV or more. Those starts moved HSE06's vertical levels by 0.4 eV, and formation energies in both HSE06 and r²SCAN by 0.2, apart from two sites in Si₃N₄. Where we compared them, HSE06's gaps of such cells lay from about 1.5 eV under measured ones (SiO₂ and AlN) to about 1 over (Nb₂O₅), so whether a level near an edge is in a real film's gap isn't settled.", "check_against_measurements": "In HSE06, eleven vertical levels in amorphous oxides were 0.9 eV from measured absorption, photoemission and detrapping energies (root mean square), which misses our bar of 0.6, though an absorption also has the attraction that these leave out. The error in a change was 1.2 eV, against 2.1 for predicting none. HSE06's thermodynamic levels in two silicate glasses failed against redox potentials in melts: under 80% of pairs were in order, and changes were worse than predicting none. A melt compensates each charge and these cells don't, and the errors follow the defect's charge, by about 1 eV for each unit.", "definitions": "A level is the Fermi level at which two relaxed charges are equal in energy, whatever barrier lies between them. A vertical level keeps the atoms of its first charge, and has no attraction between electron and hole. Each method's edges are its own highest filled and lowest empty levels of the same cell with nothing added. They can be tail states, and they and the film's own traps can lie on the miscoordinated atoms that a fast quench leaves. U is the level at which a charge gains an electron less that at which it loses one. It is given only at sites where every carrier is on or beside the defect, and the spin on the Ti changes in both steps with no bond between anions made or broken, so its mean needn't be the difference of the mean levels. A carrier counts as spread if under about half of it lies in a sphere of 15 atoms' volume. So small a cell can't hold a shallow, hydrogen-like state. A state with no unpaired electron is spin-restricted. Each method has its own state of each charge, which is the lowest that it found before any correction, except that one with a spread carrier has to be 0.7 eV lower to count, and one with a carrier trapped elsewhere 0.5 eV. Charges that weren't tried can be lower, as the film itself can trap further carriers. A bond is any contact within 0.45 Å of the covalent radii's sum that no third atom bridges at over 80°. But two cations, or two anions, that have two N or O neighbours in common count as bonded only if they share a filled orbital near the gap. Formation energies have the Fermi level at the method's own valence edge, and exchange atoms with ω-Ti. They leave out what the glass itself gained, where undoing the defect shows a gain. If the Ti held all the change, its formal valence would be the charge. An atom's spin or share is that in its Voronoi cell. Where a state lists contacts between the film's cations, two that have an N or O neighbour in common appear only if they share a filled orbital near the gap. A real bond can be missing from that list.", "charges_tried": ["+2", "+1", "0"], "charges_left_out_as_too_large_for_the_cell": ["+4", "+3"], "site": "4 of 6", "place_angstrom": [7.61, 5.09, 4.03], "the_host_cells_atoms_by_number_of_bonds_in_r2scan": {"Ge": {"4": 35, "5": 1}, "O": {"2": 71, "3": 1}}, "structure_before_relaxing_made_from_the_r2scan_host": {"lattice_angstrom": [[11.869, 0.055, -0.05], [0.055, 12.059, -0.165], [-0.05, -0.165, 12.231]], "positions_angstrom": {"Ge1": [2.55, 2.88, 2.69], "Ge2": [0.16, 8.13, 9.55], "Ge3": [2.22, 9.86, 6.77], "Ge4": [2.23, 8.12, 4.3], "Ge5": [9.19, 2.96, 6.04], "Ge6": [11.21, 7.44, 3.66], "Ge7": [11.16, 3.97, 8.07], "Ge8": [5.9, 1.23, 11.0], "Ge9": [8.82, 8.25, 9.52], "Ge10": [4.68, 5.85, 8.45], "Ge11": [6.89, 10.37, 10.67], "Ge12": [6.5, 4.24, 6.69], "Ge13": [1.86, 4.73, -0.04], "Ge14": [11.54, 9.73, 1.49], "Ge15": [11.7, 7.22, 0.14], "Ge16": [7.9, 3.45, 0.23], "Ge17": [6.11, 8.48, 0.77], "Ge18": [5.13, 2.55, 4.39], "Ge19": [2.1, 11.96, 1.6], "Ge20": [2.7, 9.53, 9.87], "Ge21": [6.92, 7.27, 6.94], "Ge22": [1.34, 5.29, 4.46], "Ge23": [8.05, 2.07, 3.3], "Ge24": [4.08, 11.91, 5.46], "Ge25": [1.48, 6.04, 7.77], "Ge26": [4.33, 10.14, 2.8], "Ge27": [8.66, 8.74, 4.87], "Ge28": [9.0, 0.45, 7.82], "Ge29": [9.6, 11.22, 3.54], "Ge30": [2.97, 0.39, 11.22], "Ge31": [4.07, 6.73, 11.26], "Ge32": [6.05, 11.85, 8.08], "Ge33": [10.84, 10.35, 6.32], "Ge34": [8.56, 6.64, -0.04], "Ge35": [0.94, 2.29, 9.94], "Ge36": [9.85, 2.2, 10.27], "O37": [4.37, 1.22, 11.84], "O38": [3.28, 5.21, 11.53], "O39": [9.49, 7.68, 3.72], "O40": [2.87, 8.48, 5.87], "O41": [5.21, 7.05, 7.27], "O42": [9.08, 0.69, 3.06], "O43": [11.48, 9.03, -0.09], "O44": [8.48, 9.67, 10.5], "O45": [2.34, 1.27, 9.86], "O46": [1.59, 5.37, 6.18], "O47": [4.82, 11.51, 6.96], "O48": [8.25, 10.3, 4.19], "O49": [10.06, 11.11, 7.69], "O50": [2.01, 1.22, 2.9], "O51": [0.86, 10.82, 2.06], "O52": [10.17, 6.46, 0.57], "O53": [7.54, 5.65, 6.63], "O54": [7.71, 5.16, 0.26], "O55": [5.86, 9.32, 11.59], "O56": [7.14, 8.13, 5.43], "O57": [6.97, 11.96, 11.39], "O58": [2.97, 5.57, 8.55], "O59": [11.41, 1.43, 10.43], "O60": [11.81, 8.03, 2.08], "O61": [10.42, 8.44, 8.9], "O62": [5.25, 6.39, 10.01], "O63": [7.65, 2.96, 6.9], "O64": [6.16, 10.44, 9.09], "O65": [4.88, 11.04, 4.17], "O66": [0.99, 5.97, 0.82], "O67": [6.55, 1.58, 4.04], "O68": [5.6, 1.16, 9.27], "O69": [3.53, 10.83, 10.68], "O70": [0.2, 6.82, 10.7], "O71": [10.42, 4.11, 6.49], "O72": [7.63, 2.86, 1.83], "O73": [0.49, 8.37, 4.62], "O74": [2.22, 3.44, 1.09], "O75": [8.57, 6.8, 10.47], "O76": [0.52, 10.03, 7.06], "O77": [4.27, 3.02, 2.95], "O78": [3.05, 8.03, 10.7], "O79": [5.58, 4.02, 5.22], "O80": [4.06, 1.57, 5.38], "O81": [1.22, 7.71, 8.17], "O82": [4.9, 7.24, 0.55], "O83": [5.77, 9.34, 2.24], "O84": [9.91, 8.88, 6.08], "O85": [9.36, 2.65, 11.87], "O86": [0.59, 2.75, 8.27], "O87": [3.69, 11.22, 1.59], "O88": [1.74, 0.5, 0.17], "O89": [1.66, 3.67, 3.96], "O90": [2.48, 11.26, 5.71], "O91": [5.43, 4.32, 8.06], "O92": [10.85, 11.23, 4.78], "O93": [9.81, 1.43, 6.62], "O94": [7.74, 8.15, 8.17], "O95": [8.78, 1.07, 9.45], "O96": [2.99, 9.04, 3.05], "O97": [2.46, 6.46, 3.79], "O98": [8.94, 3.17, 4.34], "O99": [7.73, 7.87, 0.89], "O100": [10.05, 10.32, 2.1], "O101": [0.96, 9.63, 10.01], "O102": [9.92, 3.64, 9.26], "O103": [11.85, 5.51, 8.38], "O104": [7.47, 12.08, 7.09], "O105": [0.98, 3.76, 10.89], "O106": [3.17, 9.77, 8.22], "O107": [11.57, 5.76, 3.92], "O108": [6.6, 2.77, 11.36], "Ti109": [7.61, 5.09, 4.03]}}, "gap_in_hse06_ev": 5.14, "gap_in_r2scan_ev": 3.87, "levels": [{"charges": "+2/+1", "above_valence_edge_in_hse06_ev": null, "below_conduction_edge_in_hse06_ev": null, "notes_on_hse06": ["Here there is no value, as our model of point charges can't reliably place the carriers of charge +1."]}, {"charges": "+1/0", "above_valence_edge_in_hse06_ev": null, "below_conduction_edge_in_hse06_ev": null, "notes_on_hse06": ["Here there is no value, as our model of point charges can't reliably place the carriers of charge +1."]}, {"charges": "+2/0", "above_valence_edge_in_hse06_ev": 3.02, "below_conduction_edge_in_hse06_ev": 2.12, "above_valence_edge_in_r2scan_ev": 1.82}], "states_in_hse06": [{"charge": "+2", "unpaired_electrons": 2, "carriers": "on or beside the defect", "lowest_of_the_charges_tried_at_fermi_levels": "unknown, as one charge has no reliable energy", "formation_energy_in_r2scan_ev": -5.78, "correction_included_in_hse06_ev": 1.51, "bonds_of_the_added_Ti": "O at 2.05, O at 2.17, O at 2.18, O at 2.30, O at 2.35 Å", "atoms_with_most_spin": [{"atom": "Ti109", "spin": 1.79}], "unpaired_electrons_tried_in_either_method": [0, 2], "starts": {"HSE06": 1, "r²SCAN": 10}, "largest_force_ev_per_angstrom": 0.022, "relaxed_positions_of_atoms_that_moved_over_0.15_angstrom": {"Ge1": [2.23, 2.96, 2.7], "Ge2": [0.09, 8.13, 9.31], "Ge4": [2.43, 8.08, 4.28], "Ge5": [9.08, 2.77, 6.24], "Ge6": [11.08, 7.8, 4.08], "Ge8": [5.9, 1.18, 11.32], "Ge14": [11.59, 9.84, 1.65], "Ge15": [11.72, 7.21, -0.05], "Ge18": [4.96, 2.65, 4.27], "Ge19": [2.13, 11.92, 1.88], "Ge23": [8.02, 2.3, 3.27], "Ge24": [4.2, 11.9, 5.56], "Ge26": [4.57, 10.18, 3.01], "Ge27": [8.52, 8.71, 4.61], "Ge28": [8.95, 0.18, 7.78], "Ge29": [9.66, 11.35, 3.31], "Ge30": [2.92, 0.27, 11.4], "Ge32": [5.99, 12.09, 8.26], "Ge33": [10.97, 10.38, 6.02], "Ge36": [9.91, 1.99, 10.2], "O37": [4.34, 0.99, 12.06], "O39": [9.21, 7.2, 4.01], "O42": [8.94, 0.87, 3.45], "O43": [11.94, 8.94, 0.21], "O44": [8.52, 9.74, 10.31], "O45": [2.4, 1.27, 10.06], "O46": [1.71, 5.22, 6.17], "O47": [4.63, 12.06, 7.22], "O48": [8.4, 10.2, 3.76], "O49": [9.77, 10.75, 7.22], "O50": [1.77, 1.3, 2.98], "O51": [1.14, 10.57, 2.33], "O53": [7.54, 5.68, 6.31], "O54": [7.8, 5.16, -0.07], "O55": [5.97, 9.25, 11.51], "O56": [7.06, 8.37, 5.45], "O57": [7.04, 11.9, 11.53], "O60": [10.83, 8.55, 2.55], "O61": [10.37, 8.41, 8.64], "O63": [7.58, 2.97, 7.07], "O64": [6.12, 10.59, 9.14], "O65": [5.16, 10.87, 4.51], "O67": [6.36, 1.92, 3.53], "O68": [5.81, 1.34, 9.57], "O69": [3.42, 10.73, 10.75], "O70": [-0.01, 6.87, 10.51], "O72": [8.36, 3.35, 1.96], "O73": [0.74, 8.53, 4.51], "O74": [2.04, 3.41, 1.04], "O77": [3.88, 3.36, 3.12], "O78": [2.91, 7.95, 10.66], "O80": [4.05, 1.48, 5.14], "O81": [1.16, 7.64, 7.98], "O82": [4.84, 7.38, 0.58], "O83": [5.95, 9.52, 2.19], "O84": [10.21, 8.82, 5.44], "O85": [9.24, 2.47, 11.71], "O87": [3.8, 11.45, 2.1], "O88": [1.74, 0.29, 0.39], "O89": [1.11, 3.82, 3.74], "O90": [2.64, 11.13, 5.66], "O91": [5.55, 4.44, 8.12], "O92": [10.91, 11.31, 4.55], "O93": [9.79, 1.27, 6.67], "O95": [9.03, 0.69, 9.44], "O96": [3.43, 8.86, 3.13], "O98": [8.71, 3.31, 4.59], "O100": [10.32, 11.06, 1.72], "O101": [0.86, 9.59, 9.88], "O102": [9.91, 3.38, 9.11], "O103": [11.85, 5.43, 8.25], "O104": [7.35, 12.18, 7.15], "O105": [1.05, 3.85, 10.78], "O107": [11.4, 6.06, 4.43], "O108": [6.42, 2.63, 12.09], "Ti109": [9.4, 5.36, 4.9]}}, {"charge": "+1", "unpaired_electrons": 1, "carriers": "some trapped elsewhere in the film", "lowest_of_the_charges_tried_at_fermi_levels": "unknown, as one charge has no reliable energy", "bonds_of_the_added_Ti": "O at 1.72, O at 2.15, O at 2.20, O at 2.20, O at 2.25 Å", "atoms_with_most_spin": [{"atom": "Ti109", "spin": 0.96}], "trapped_pairs": [{"what": "a pair of electrons", "mainly_on": [{"atom": "Ge27", "share": 0.43, "from_the_added_atom_angstrom": 5.3, "bonds": "O at 1.82, O at 1.87, O at 2.28 Å"}, {"atom": "O48", "share": 0.17, "from_the_added_atom_angstrom": 5.4, "bonds": "Ge at 1.73, Ge at 1.82 Å"}, {"atom": "O56", "share": 0.17, "from_the_added_atom_angstrom": 3.9, "bonds": "Ge at 1.71, Ge at 1.87 Å"}]}], "other_minima": [{"uncorrected_energy_over_this_in_hse06_ev": 1.1, "unpaired_electrons": 1}], "unpaired_electrons_tried_in_either_method": [1, 3], "starts": {"HSE06": 2, "r²SCAN": 18}, "largest_force_ev_per_angstrom": 0.026, "relaxed_positions_of_atoms_that_moved_over_0.15_angstrom": {"Ge1": [2.29, 2.98, 2.71], "Ge2": [0.09, 8.15, 9.4], "Ge4": [2.26, 8.12, 4.02], "Ge5": [9.12, 2.75, 6.33], "Ge6": [10.72, 7.75, 4.1], "Ge7": [11.26, 3.87, 8.17], "Ge8": [5.93, 1.13, 11.4], "Ge9": [8.79, 8.22, 9.29], "Ge14": [11.6, 9.68, 2.1], "Ge16": [8.05, 3.46, 0.31], "Ge18": [5.05, 2.63, 4.24], "Ge19": [2.09, 11.93, 1.93], "Ge21": [6.84, 7.35, 6.62], "Ge22": [1.22, 5.37, 4.54], "Ge23": [8.16, 2.34, 3.32], "Ge24": [4.26, 11.88, 5.54], "Ge26": [4.57, 10.17, 2.93], "Ge27": [7.24, 10.15, 5.34], "Ge28": [9.04, 0.16, 7.86], "Ge29": [9.56, 11.32, 3.37], "Ge30": [2.96, 0.25, 11.44], "Ge32": [6.03, 12.17, 8.29], "Ge33": [10.89, 10.17, 6.09], "Ge34": [8.58, 6.65, -0.2], "Ge35": [1.07, 2.3, 10.06], "Ge36": [9.99, 1.94, 10.3], "O37": [4.4, 0.89, 12.16], "O39": [9.14, 6.82, 4.26], "O40": [2.4, 8.37, 5.74], "O42": [9.19, 1.01, 3.51], "O43": [12.03, 8.84, 0.62], "O44": [8.5, 9.67, 10.23], "O45": [2.5, 1.35, 10.16], "O46": [1.66, 5.21, 6.21], "O47": [4.72, 12.11, 7.19], "O48": [8.12, 10.46, 3.77], "O49": [9.67, 10.65, 7.27], "O50": [1.77, 1.35, 2.97], "O51": [1.19, 10.6, 2.5], "O53": [7.53, 5.68, 6.28], "O54": [7.83, 5.09, -0.17], "O55": [5.94, 9.22, 11.42], "O56": [6.82, 8.33, 5.22], "O57": [7.08, 11.84, 11.51], "O59": [11.61, 1.41, 10.62], "O60": [10.24, 8.66, 2.72], "O61": [10.39, 8.37, 8.66], "O63": [7.63, 3.03, 7.15], "O64": [6.16, 10.62, 9.07], "O65": [5.23, 10.79, 4.49], "O67": [6.5, 1.91, 3.58], "O68": [5.76, 1.35, 9.66], "O70": [0.02, 6.96, 10.66], "O71": [10.34, 4.02, 6.61], "O72": [8.41, 3.44, 2.02], "O73": [0.58, 8.44, 3.59], "O75": [8.6, 6.84, 10.33], "O76": [0.52, 10.32, 6.98], "O77": [3.98, 3.32, 3.07], "O78": [2.94, 8.0, 10.59], "O80": [4.11, 1.41, 5.04], "O82": [4.8, 7.4, 0.55], "O83": [5.94, 9.61, 2.04], "O84": [10.63, 8.49, 5.7], "O85": [9.28, 2.39, 11.8], "O86": [0.69, 2.66, 8.36], "O87": [3.79, 11.52, 2.18], "O88": [1.77, 0.22, 0.4], "O89": [1.2, 3.83, 3.78], "O90": [2.72, 11.11, 5.59], "O91": [5.54, 4.43, 8.11], "O92": [10.77, 11.14, 4.66], "O93": [9.87, 1.28, 6.77], "O94": [7.75, 8.04, 7.92], "O95": [9.17, 0.61, 9.53], "O96": [3.53, 8.8, 3.1], "O98": [8.77, 3.38, 4.7], "O99": [7.68, 7.76, 0.79], "O100": [10.45, 11.05, 1.91], "O102": [9.97, 3.35, 9.22], "O104": [7.43, 12.43, 7.29], "O107": [11.43, 6.05, 4.46], "O108": [6.49, 2.53, 12.22], "Ti109": [9.44, 5.38, 5.14]}}, {"charge": "0", "unpaired_electrons": 0, "carriers": "on or beside the defect", "lowest_of_the_charges_tried_at_fermi_levels": "unknown, as one charge has no reliable energy", "formation_energy_in_r2scan_ev": -2.14, "bonds_of_the_added_Ti": "O at 1.71, O at 1.78, O at 1.82, Ge at 2.60 Å", "shortest_new_or_shortened_unbridged_contacts_between_the_films_cations": ["Ge21–Ge27 at 2.59 Å"], "other_minima": [{"uncorrected_energy_over_this_in_hse06_ev": -0.09, "unpaired_electrons": 0, "carriers": "some trapped elsewhere in the film"}], "unpaired_electrons_tried_in_either_method": [0, 2, 4], "starts": {"HSE06": 2, "r²SCAN": 14}, "largest_force_ev_per_angstrom": 0.007, "relaxed_positions_of_atoms_that_moved_over_0.15_angstrom": {"Ge3": [2.06, 9.94, 6.83], "Ge5": [9.31, 3.14, 5.99], "Ge6": [11.28, 7.16, 3.52], "Ge7": [11.35, 4.0, 8.07], "Ge8": [5.85, 1.06, 11.13], "Ge9": [8.91, 8.14, 9.58], "Ge10": [4.9, 6.39, 8.29], "Ge11": [6.86, 10.08, 10.75], "Ge12": [6.54, 4.64, 6.11], "Ge14": [11.27, 9.67, 1.52], "Ge17": [6.14, 8.23, 1.01], "Ge18": [5.18, 2.35, 4.38], "Ge19": [1.76, 12.02, 1.6], "Ge21": [6.63, 8.9, 7.47], "Ge22": [1.57, 5.25, 4.47], "Ge25": [1.62, 6.13, 7.73], "Ge26": [4.13, 10.17, 2.71], "Ge27": [8.0, 9.11, 5.29], "Ge28": [8.93, 0.61, 7.87], "Ge29": [9.47, 11.22, 3.65], "Ge33": [10.66, 10.38, 6.33], "O37": [4.35, 1.11, 12.0], "O38": [3.24, 5.25, 11.3], "O39": [9.56, 7.12, 3.57], "O40": [2.73, 8.62, 5.9], "O41": [5.15, 7.93, 7.49], "O43": [11.17, 8.97, -0.05], "O46": [1.33, 5.48, 6.16], "O47": [4.97, 11.19, 6.9], "O48": [8.03, 10.72, 4.51], "O49": [9.85, 11.18, 7.67], "O50": [1.61, 1.37, 2.79], "O51": [0.46, 10.92, 1.97], "O52": [10.21, 6.3, 0.63], "O53": [7.3, 5.9, 5.18], "O55": [5.85, 9.01, 11.59], "O56": [6.56, 7.34, 2.68], "O57": [6.9, 11.73, 11.33], "O58": [3.26, 5.8, 8.15], "O63": [7.74, 3.5, 6.64], "O64": [6.35, 10.26, 8.94], "O65": [4.73, 10.93, 4.17], "O67": [6.75, 1.62, 4.14], "O68": [5.38, 0.93, 9.43], "O71": [10.6, 4.19, 6.5], "O73": [0.4, 8.14, 4.6], "O74": [2.5, 3.65, 1.19], "O75": [8.91, 6.64, 10.46], "O76": [0.35, 10.02, 7.04], "O77": [4.31, 2.41, 2.88], "O79": [5.35, 3.95, 5.05], "O80": [4.28, 1.43, 5.56], "O83": [5.56, 9.62, 1.95], "O84": [9.65, 9.0, 5.98], "O87": [3.35, 11.34, 1.69], "O89": [2.15, 3.67, 4.12], "O90": [2.43, 11.38, 5.87], "O91": [5.87, 5.15, 7.6], "O93": [9.73, 1.6, 6.69], "O94": [7.72, 7.84, 8.36], "O96": [2.8, 9.09, 3.04], "O97": [2.67, 6.5, 3.95], "O98": [9.2, 3.12, 4.26], "O99": [7.85, 7.93, 0.58], "O100": [9.83, 10.01, 2.42], "O102": [10.07, 3.68, 9.23], "O103": [12.17, 5.44, 8.53], "O104": [7.35, 12.38, 7.2], "O105": [1.01, 3.62, 11.04], "O106": [2.99, 9.99, 8.29], "O107": [11.88, 5.54, 3.63], "O108": [6.64, 2.56, 11.42], "Ti109": [7.77, 6.97, 3.84]}}]}